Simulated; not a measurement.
{"series": "Permittivity and gap: Ruddlesden–Popper Sr₂TiO₄ with n times 1 Hf for Ti, in the lowest arrangement found, stress-free", "what_changes": "the share", "about": "These values are gathered from the members' own records, and the series may have further members that aren't given here. A pair of members is compared in the methods that have both. The methods disagree on it if two put it in opposite orders, each by more than any stated margin, and it's otherwise too close to tell if one is within that margin. Signs are counted likewise. A percentage is null where the mean size is within the margin. Agreement between methods doesn't show that they're right.", "quantities": [{"quantity": "1000 over the mean static permittivity", "methods_and_checks": [{"for": ["n = 0"], "about": "DFT in VASP at 0 K, in small ordered cells, from structures that the learned potential PET-MAD proposed. Each functional has its own relaxations. A ferroelectric cell's permittivity is that of one frozen domain. So a dopant or strain that makes it more polar can lower it here, and yet raise it at room temperature, by bringing the Curie point nearer. No such permittivity has a check against measurements. Of the checks against measurements that bear on such cells, r²SCAN+rVV10 passed 2 and missed 2, as the members' records say."}, {"for": ["n = 1 in 4 formula units, Sr₈Ti₃HfO₁₆", "n = 2 in 4 formula units, Sr₈Ti₂Hf₂O₁₆"], "about": "DFT in VASP at 0 K, in small ordered cells, from structures that the learned potential PET-MAD proposed. Each functional has its own relaxations. A ferroelectric cell's permittivity is that of one frozen domain. So a dopant or strain that makes it more polar can lower it here, and yet raise it at room temperature, by bringing the Curie point nearer. No such permittivity has a check against measurements. Of the checks against measurements that bear on such cells, r²SCAN+rVV10 passed 2 and missed 3, as the members' records say. It missed the check of changes with doping and alloying. A doped cell is one arrangement in one shape of cell, either of which can decide the sign of a change."}], "members": [{"member": "n = 0", "r²SCAN+rVV10": 18.8, "PBEsol": 15.4, "LDA": 19.5}, {"member": "n = 1 in 4 formula units, Sr₈Ti₃HfO₁₆", "r²SCAN+rVV10": 16.4, "PBEsol": 11.3, "LDA": 17.1}, {"member": "n = 2 in 4 formula units, Sr₈Ti₂Hf₂O₁₆", "r²SCAN+rVV10": 32.1, "PBEsol": 31.7, "LDA": 34.9}], "agreement": {"margin": 0.5, "all methods": {"on_each_member's_sign": {"agree": 3, "disagree": 0}, "on_each_pair's_order": {"agree": 3, "disagree": 0}}, "PBEsol against r²SCAN+rVV10": {"on_each_member's_sign": {"agree": 3, "disagree": 0}, "on_each_pair's_order": {"agree": 3, "disagree": 0}, "mean_difference": -2.97, "mean_absolute_difference_as_percent_of_the_mean_size": 13.2, "mean_absolute_difference_in_changes_between_members_as_percent_of_their_mean_size": 29.9}, "LDA against r²SCAN+rVV10": {"on_each_member's_sign": {"agree": 3, "disagree": 0}, "on_each_pair's_order": {"agree": 3, "disagree": 0}, "mean_difference": 1.4, "mean_absolute_difference_as_percent_of_the_mean_size": 6.2, "mean_absolute_difference_in_changes_between_members_as_percent_of_their_mean_size": 13.4}}}, {"quantity": "the permittivity between fields of ±1 MV/cm along the most polarisable axis", "methods_and_checks": [{"for": ["n = 0"], "about": "DFT in VASP at 0 K, in small ordered cells, from structures that the learned potential PET-MAD proposed. Each functional has its own relaxations. Of the checks against measurements that bear on such cells, r²SCAN+rVV10 passed none and missed 1, as the members' records say."}, {"for": ["n = 1 in 4 formula units, Sr₈Ti₃HfO₁₆", "n = 2 in 4 formula units, Sr₈Ti₂Hf₂O₁₆"], "about": "DFT in VASP at 0 K, in small ordered cells, from structures that the learned potential PET-MAD proposed. Each functional has its own relaxations. Of the checks against measurements that bear on such cells, r²SCAN+rVV10 passed none and missed 1, as the members' records say. A doped cell is one arrangement in one shape of cell, either of which can decide the sign of a change."}], "members": [{"member": "n = 0", "r²SCAN+rVV10": 67.4, "PBEsol": 82.1, "LDA": 65.8}, {"member": "n = 1 in 4 formula units, Sr₈Ti₃HfO₁₆", "r²SCAN+rVV10": 70.3, "PBEsol": 87.3, "LDA": 70.6}, {"member": "n = 2 in 4 formula units, Sr₈Ti₂Hf₂O₁₆", "r²SCAN+rVV10": 37.8, "PBEsol": 38.0, "LDA": 34.3}], "agreement": {"margin": 2.1, "all methods": {"on_each_member's_sign": {"agree": 3, "disagree": 0}, "on_each_pair's_order": {"agree": 3, "disagree": 0}}, "PBEsol against r²SCAN+rVV10": {"on_each_member's_sign": {"agree": 3, "disagree": 0}, "on_each_pair's_order": {"agree": 3, "disagree": 0}, "mean_difference": 10.6, "mean_absolute_difference_as_percent_of_the_mean_size": 18.2, "mean_absolute_difference_in_changes_between_members_as_percent_of_their_mean_size": 51.7}, "LDA against r²SCAN+rVV10": {"on_each_member's_sign": {"agree": 3, "disagree": 0}, "on_each_pair's_order": {"agree": 3, "disagree": 0}, "mean_difference": -1.6, "mean_absolute_difference_as_percent_of_the_mean_size": 3.1, "mean_absolute_difference_in_changes_between_members_as_percent_of_their_mean_size": 11.7}}}, {"quantity": "the gap, in eV", "methods_and_checks": [{"for": ["n = 0"], "about": "DFT in VASP at 0 K, in small ordered cells, from structures that the learned potential PET-MAD proposed. Each functional has its own relaxations, but for the hybrids and any G₀W₀, which are on the r²SCAN+rVV10 structures. Of the checks against measurements that bear on such cells, HSE06 passed 1 and missed none, as the members' records say."}, {"for": ["n = 1 in 4 formula units, Sr₈Ti₃HfO₁₆", "n = 2 in 4 formula units, Sr₈Ti₂Hf₂O₁₆"], "about": "DFT in VASP at 0 K, in small ordered cells, from structures that the learned potential PET-MAD proposed. Each functional has its own relaxations, but for the hybrids and any G₀W₀, which are on the r²SCAN+rVV10 structures. Of the checks against measurements that bear on such cells, HSE06 passed 1 and missed none, as the members' records say. A doped cell is one arrangement in one shape of cell, either of which can decide the sign of a change."}], "members": [{"member": "n = 0", "r²SCAN+rVV10": 2.43, "PBEsol": 2.0, "LDA": 1.99, "HSE06": 3.55, "dielectric-dependent hybrid": 3.82, "G₀W₀": 4.24}, {"member": "n = 1 in 4 formula units, Sr₈Ti₃HfO₁₆", "r²SCAN+rVV10": 2.43, "PBEsol": 2.01, "LDA": 2.01, "HSE06": 3.55, "dielectric-dependent hybrid": 3.91}, {"member": "n = 2 in 4 formula units, Sr₈Ti₂Hf₂O₁₆", "r²SCAN+rVV10": 3.08, "PBEsol": 2.66, "LDA": 2.67, "HSE06": 4.21, "dielectric-dependent hybrid": 4.69}], "agreement": {"margin": 0.02, "all methods": {"on_each_member's_sign": {"agree": 3, "disagree": 0}, "on_each_pair's_order": {"agree": 2, "disagree": 0, "too_close_to_tell": 1}}, "PBEsol against r²SCAN+rVV10": {"on_each_member's_sign": {"agree": 3, "disagree": 0}, "on_each_pair's_order": {"agree": 2, "disagree": 0, "too_close_to_tell": 1}, "mean_difference": -0.423, "mean_absolute_difference_as_percent_of_the_mean_size": 16.0, "mean_absolute_difference_in_changes_between_members_as_percent_of_their_mean_size": 1.5}, "LDA against r²SCAN+rVV10": {"on_each_member's_sign": {"agree": 3, "disagree": 0}, "on_each_pair's_order": {"agree": 2, "disagree": 0, "too_close_to_tell": 1}, "mean_difference": -0.423, "mean_absolute_difference_as_percent_of_the_mean_size": 16.0, "mean_absolute_difference_in_changes_between_members_as_percent_of_their_mean_size": 4.6}, "HSE06 against r²SCAN+rVV10": {"on_each_member's_sign": {"agree": 3, "disagree": 0}, "on_each_pair's_order": {"agree": 2, "disagree": 0, "too_close_to_tell": 1}, "mean_difference": 1.12, "mean_absolute_difference_as_percent_of_the_mean_size": 42.4, "mean_absolute_difference_in_changes_between_members_as_percent_of_their_mean_size": 1.5}, "dielectric-dependent hybrid against r²SCAN+rVV10": {"on_each_member's_sign": {"agree": 3, "disagree": 0}, "on_each_pair's_order": {"agree": 2, "disagree": 0, "too_close_to_tell": 1}, "mean_difference": 1.49, "mean_absolute_difference_as_percent_of_the_mean_size": 56.4, "mean_absolute_difference_in_changes_between_members_as_percent_of_their_mean_size": 33.8}}}]}